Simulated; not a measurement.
{"formula": "Ni4GaGe", "space_group": "Pmc2_1", "property": "orbital make-up of the electronic states", "method": {"name": "r²SCAN, with Löwdin's projections of the states", "program": "our DFT code", "known_error": "In our tests on 61 crystals, our DFT code and VASP agreed within 0.05 eV on a centre and 1 point on a share nine times in ten, but another choice of orbitals often changes a share by 10 to 60% of itself, and typically moves a centre by 0.1 eV, or by 0.3 for an early metal's d and 0.7 for a metal's p."}, "notes": ["Our DFT code projects the states on free atoms' orbitals, made orthogonal by Löwdin's method, and our own script averages over energy, so counts and shares are approximate.", "A shell's centre is the mean energy of the middle 80% of its filled states, over all its element's atoms, and its marks are the means around their 10% and 90% points. Its count includes its share of the bonds, so a formally empty shell has one too.", "Energies are from the Fermi level, and states are counted down to −12 eV, or −17 for Ga 4s, Ga 4p, Ge 4s and Ge 4p. A shell may have gaps between its marks, so its centre is a mean and needn't be a level. Weight in a distant band can pull a mark far out, and the centre too.", "Densities of states are of both spins, and are converged to about 5%, except beside narrow peaks and in dips. Those at the Fermi level are averaged over about 0.1 eV, so beside a steep edge they take in its tail.", "The rest of the states lies in shells that aren't named, such as most elements' outer s, or in no orbital, as between the atoms. Most metals' empty p shells aren't projected on, so their neighbours' counts and shares take in part of that weight."], "structure": {"cell": {"a": 3.773, "b": 7.267, "c": 5.007}, "sites": [["Ni", "2a", 0, 0.0342, 0], ["Ni", "2a", 0, 0.3108, 0.3845], ["Ni", "2b", 0.5, 0.1814, 0.7155], ["Ni", "2b", 0.5, 0.4713, 0.1135], ["Ga", "2a", 0, 0.3609, 0.8559], ["Ge", "2b", 0.5, 0.1454, 0.245]], "relaxed_in": "r²SCAN", "starting_structure": "a calculated one, made by putting other elements into a structure from the Materials Project or the Crystallography Open Database and relaxing it with the learned potential PET-OMat"}, "values": {"filled_shells": {"Ni 3d": {"electrons_per_atom": 8.9, "centre_eV": -1.99, "lower_mark_eV": -3.8, "upper_mark_eV": -0.7}, "Ga 4s": {"electrons_per_atom": 1.2, "centre_eV": -7.61, "lower_mark_eV": -9.8, "upper_mark_eV": -3.7}, "Ga 4p": {"electrons_per_atom": 2.5, "centre_eV": -4.22, "lower_mark_eV": -8.3, "upper_mark_eV": -1.6}, "Ge 4s": {"electrons_per_atom": 1.4, "centre_eV": -9.92, "lower_mark_eV": -11.9, "upper_mark_eV": -4.8}, "Ge 4p": {"electrons_per_atom": 3.1, "centre_eV": -4.73, "lower_mark_eV": -7.6, "upper_mark_eV": -1.9}}, "states_at_the_fermi_level_per_eV_per_atom": 0.36, "mean_states_per_eV_per_atom_in_ranges_from_the_fermi_level": {"−1.5 to 0 eV": 1.59, "−0.3 to 0 eV": 0.65, "0 to 0.3 eV": 0.28, "0 to 1.5 eV": 0.35}, "shares_at_the_fermi_level_percent": {"Ni 3d": 76, "Ge 4p": 10, "Ga 4p": 8, "Ge 4s": 1, "Ga 4s": 1, "the rest": 5}, "states_at_the_fermi_level_per_eV_per_atom_of_its_element": {"Ni 3d": 0.41, "Ga 4s": 0.023, "Ga 4p": 0.17, "Ge 4s": 0.024, "Ge 4p": 0.21}}, "ground_state": {"method": "r²SCAN", "program": "our DFT code", "energy_above_hull_meV_per_atom": 0, "magnetic_order": "none"}, "notes_on_the_results": {"notes": ["Within 1.5 eV of the Fermi level the density of states, per eV and atom and averaged over about 0.1 eV, is highest (2.76) at −1.35 eV. Within 1.5 eV of the Fermi level it is lowest (0.27) at +0.15 eV."]}, "run_times": {"this_property": ["Our DFT code, r²SCAN single point with density of states (12 atoms, 350 k-points, 1,989-point k-mesh for the density of states): 72 s on 16 vCPUs (AMD EPYC)."]}}